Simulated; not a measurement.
{"formula": "ZrVB3", "space_group": "Cmcm", "property": "optical response and colour of a metal", "method": {"name": "r²SCAN", "program": "dft", "known_error": "In our tests on 21 metals, its reflectance near 633 nm missed the measured one by 4 percentage points in the median, but by 19 to 28 in copper, TiN and AuAl₂, and in an earlier test by 38 in VN."}, "notes": ["The spectrum is that of independent particles, without local fields or spin–orbit coupling. The free electrons' damping isn't calculated, but taken as 0.1 eV. The transitions between bands are smeared by 0.1 eV, and their lifetimes, which would smooth peaks and dips, are left out.", "A reflectance is a flat surface's at normal incidence, and the colour is that of its mirror reflection in daylight. They and ε are means over polarisations. The film is free-standing and has that mean ε, and the sunlight is AM1.5G. The sphere is far smaller than the wavelength, and a value for a range is a mean over photon energy.", "The lowest plasmon is taken as the first energy at which ε₁ rises through zero with an ε₂ under 2, or under 5 if that zero is sharp. The strongest peak of energy loss can lie far higher. Over 8 eV ε₁ often grazes zero, so the plasmon can be many eV wide, and another zero could have counted. Its energy hasn't been tested against measurement."], "values": {"unscreened_plasma_energy_of_free_electrons_eV": 3.3, "least_unscreened_plasma_energy_over_polarisations_eV": 3.1, "polarisation_of_plasmon_and_onset": "along c", "lowest_plasmon_eV": 22.12, "interband_onset_eV": null, "reflectance_percent": {"450 nm": 50, "550 nm": 49, "633 nm": 53, "650 nm": 53}, "permittivity_at_633_nm": {"ε1": 2.3, "ε2": 21}, "interband_ε2": {"0.5 eV": 64, "0.75 eV": 44, "1 eV": 36, "1.25 eV": 31, "1.5 eV": 27, "2 eV": 21, "3 eV": 16, "5 eV": 10}, "colour_CIELAB": {"L*": 76, "a*": 2, "b*": 0, "C*": 2}, "sunlight_absorbed_by_an_opaque_piece_percent": 44, "daylight_through_a_10_nm_film_percent": 24, "width_of_hyperbolic_range_eV": 0.0, "absorption_of_a_small_sphere_in_water_um2_per_um3": {"400 to 700 nm": 13, "700 to 1350 nm": 4.8}, "mean_interband_ε2_from_800_to_2500_nm": 38}, "structure": {"cell": {"a": 3.337, "b": 19.032, "c": 3.102}, "sites": [["Zr", "4c", 0, 0.0737, 0.25], ["V", "4c", 0, 0.793, 0.25], ["B", "4c", 0, 0.3766, 0.25], ["B", "4c", 0, 0.476, 0.25], ["B", "4c", 0, 0.6731, 0.25]], "relaxed_in": "r²SCAN", "starting_structure": "a calculated one from the Alexandria database"}, "ground_state": {"method": "r²SCAN", "program": "dft", "energy_above_hull_meV_per_atom": 119, "magnetic_order": "none"}, "notes_on_the_results": {"notes": ["The free electrons' plasma energy is 3.30 eV (3.1 along a, 3.1 along b and 3.6 along c). The plasmon is given for light polarised along c, where the crystal conducts best. That polarisation's ε₁ first rises through zero at 1.01 eV, but with an ε₂ of 30 that is too damped to count as a plasmon. The lowest zero that is sharp, or has little loss, is the plasmon at 22.12 eV.", "For light polarised along c, the ε₂ of the transitions between bands is already over 1 at 0.3 eV, the lowest energy that is looked at, so no onset is given. A clear window, in which it stays under 1 just above the plasmon, is looked for only where the plasmon lies under 5 eV.", "At 633 nm, depending on the polarisation, it reflects 51% along a, 55% along b and 53% along c, a contrast of 5 points by the unrounded values.", "The absorption of a small sphere of it in water has no strong, clear peak between 0.5 and 5 eV, but rises to 48 μm² per μm³ by 5 eV. The sphere's plasmon needs ε₁ near −3.5 and a small ε₂.", "From 4.39 eV to 8 eV, the highest that is looked at, ε₁ is negative for one polarisation and positive for another, and that is the widest of several such stretches. But to count as hyperbolic it has to be larger in size than ε₂ in both, and no such range is 0.05 eV wide. Within that stretch it comes nearest at 6.00 eV, where ε is 1.9 + 9.3i along a, −1.7 + 7.9i along b and 0.63 + 8.1i along c."]}, "run_times": {"this_property": ["r²SCAN single point with independent-particle optics (10 atoms, 630 k-points, 315-point k-mesh for the optics, 90 bands, k·p interpolation between the k-points): 76 s on 4 vCPUs (Intel Xeon)."]}}